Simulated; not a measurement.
{"formula": "RhSbS3", "space_group": "Pnma", "property": "point defect", "of": {"defect": "Rh vacancy"}, "method": {"name": "HSE06 supercell at one k-point, with the atoms held where r²SCAN left them after a search in PBEsol, and corrected for its size", "program": "VASP 6.6.1, with our DFT code for the band gap and the permittivities, and pydefect 0.10.1 for the correction"}, "notes": ["Charges from +1 to −3 were calculated, in a supercell of 60 atoms whose images lie 9.5 Å apart. There, at one mean-value k-point, away from Γ, VASP relaxed 33 defect structures with PBEsol, and then, with r²SCAN, the best at each charge that the defect held. A relaxation stops, often at its first step in the second functional, once it is predicted to gain under 4 meV more in the first or 8 meV in the second, and that gain is counted. One that runs out of steps may have up to 50 meV left. The size correction (after Kumagai and Oba) uses a static permittivity of 17 to 46 by axis.", "At a charge of −1 or above, the vacancy's holes can bond the anions around it in many ways. So further starting structures brought those anions together, or moved one towards the empty site. The most promising new structures, if any, were also relaxed in r²SCAN, and count where it finds them clearly lower. A still lower one isn't ruled out.", "Only the nearest neighbours are listed, so longer bonds may be left out."], "caution": "Some of these results are doubtful; see the notes after them.", "values": {"host_band_gap_eV": 1.24, "further_charges_may_be_stable": true}, "structure": {"cell": {"a": 8.754, "b": 3.666, "c": 12.498}, "sites": [["Rh", "4c", 0.1637, 0.25, 0.048], ["Sb", "4c", 0.0108, 0.25, 0.6697], ["S", "4c", 0.1745, 0.25, 0.4948], ["S", "4c", 0.2989, 0.25, 0.2109], ["S", "4c", 0.4952, 0.25, 0.6014]], "relaxed_in": "r²SCAN", "starting_structure": "a calculated one from the Alexandria database"}, "ground_state": {"method": "r²SCAN", "program": "our DFT code", "energy_above_hull_meV_per_atom": 12, "magnetic_order": "none"}, "notes_on_the_results": {"notes": ["VASP then ran HSE06 on five of the defect's structures and on the perfect cell, with the atoms held. Those are the states that were stable in r²SCAN or might become so, and the hybrid hasn't tested any other charge. The valence-band top is the perfect cell's highest level, moved by r²SCAN's step from its k-point to the true top, and the gap of 1.2 eV is HSE06's by our DFT code. These values leave out spin–orbit coupling, which hardly changes the ground state's gap.", "As the Fermi level rises through the gap, the defect's charge goes from +1 to −1, then −3. (+1/−1) lies 0.32 eV above the valence-band top and 0.92 eV below the conduction-band bottom. It takes more than one electron at once (negative U), and there the charge 0 lies 0.14 eV higher. (−1/−3) lies 0.63 eV above the valence-band top and 0.61 eV below the conduction-band bottom. It takes more than one electron at once (negative U), and there the charge −2 lies 0.33 eV higher.", "Counting from the valence-band top, the study from r²SCAN's energies, in the same gap, has (+1/0) at 0.17 eV; (0/−1) at 0.22 eV; (−1/−3) at 0.47 eV.", "At a charge of −3, its 6 nearest S (at first 2.35 to 2.41 Å away) move by up to 0.3 Å outwards. At a charge of −1, its 6 nearest S (at first 2.35 to 2.41 Å away) move by up to 0.4 Å outwards and 0.6 Å inwards, and two S have formed a bond of 2.10 Å. At a charge of +1, one S atom nearby moves 2.0 Å, into the empty site, and then has 2 S at 2.12 Å.", "At a charge of +1, HSE06 leaves a force of 1.0 eV/Å, net of any in the perfect cell, on an atom, so that state might gain up to some tenths of an eV by relaxing.", "The study in r²SCAN has these doubts, which the hybrid hasn't tested. With the Fermi level at the valence-band top, Sb on Rh's site and a distant vacancy of Sb together cost 0.7 eV less, so there this vacancy may turn into such a pair.", "The remaining notes are on the crystal's structure and ground state.", "Without spin–orbit coupling, a narrow gap in r²SCAN of a compound of Sb, Te, Hg or Tl can be too wide as well as too narrow."], "on_the_method": {"known_error": "This sort of defect wasn't checked systematically, but donors' levels deeper than 0.1 eV were 0.3 eV from measured ones on average, and anion vacancies' 0.5 eV."}}, "run_times": {"this_property": ["Our DFT code, r²SCAN single point (20 atoms, 30 k-points): 11 s on 4 vCPUs (Intel Xeon).", "Our DFT code, HSE06 single point with band energies (20 atoms, 48 k-points, bands at 6 k-points): 90 s on 32 vCPUs (AMD EPYC).", "Our DFT code, HSE06 single point (20 atoms, 48 k-points): 70 s on 32 vCPUs (AMD EPYC).", "Our DFT code, r²SCAN single point with band energies (20 atoms, 48 k-points, bands at 4 k-points): 37 s on 4 vCPUs (Intel Xeon).", "Our DFT code, r²SCAN DFPT Γ-point phonons, permittivity and Born charges with their ground state (20 atoms, 60 k-points, further k-points of its own for the field's response): 1.9 min on 16 vCPUs (AMD EPYC).", "pydefect, finite-size charge corrections, 41 runs: 2 to 4 s each on 4 vCPUs, summing to 1.9 min.", "Its runs, timed or not, include those on the perfect crystal, and the semilocal search for the defect's structures."]}}